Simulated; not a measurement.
{"formula": "WTeS", "space_group": "F-43m", "property": "Bader charges", "method": {"name": "r²SCAN, with Bader's analysis of the density", "program": "our DFT code", "known_error": "In our tests on over 100 crystals, our DFT code's and VASP's mean charges of an element differed by 0.01 e in the median, and by about 0.3 e at most, in perchlorates, where our DFT code's match a calculation with all the electrons."}, "notes": ["A Bader charge is not an oxidation state: in a salt it's usually smaller, and in an alloy it also counts how the atoms share the space.", "Our own script averages the atoms' charges, and gives any maximum of the density on a bond between two like atoms of a non-metal or metalloid to those atoms.", "Electrons between the atoms, as in an electride, count as an atom's unless the density has a maximum there.", "The values leave out spin–orbit coupling."], "caution": "The crystal's structure or ground state is in some doubt; see the notes after the results.", "values": {"mean_charges_e": {"W": 1.14, "Te": -0.37, "S": -0.78}, "mean_basin_volumes_Å3": {"W": 14.3, "Te": 31.0, "S": 22.7}}, "structure": {"cell": {"a": 10.289}, "sites": [["W", "16e", 0.0973, 0.0973, 0.0973], ["Te", "16e", 0.3708, 0.3708, 0.3708], ["S", "16e", 0.8714, 0.8714, 0.8714]], "relaxed_in": "r²SCAN", "starting_structure": "a calculated one from the Alexandria database"}, "ground_state": {"method": "r²SCAN", "program": "our DFT code", "energy_above_hull_meV_per_atom": 78, "magnetic_order": "ferromagnetic"}, "notes_on_the_results": {"notes": ["The remaining notes are on the crystal's structure and ground state.", "DFT often gives a metal weak moments that the real one lacks, so this one's may not be real.", "The moments vanish in a run with spin–orbit coupling, so the magnetic order that is given may exist only without it."]}, "run_times": {"this_property": ["Our DFT code, r²SCAN single point with Bader charges (12 atoms, 7×7×7 k-mesh, spin-polarised): 61 s on 4 vCPUs (AMD EPYC)."]}}